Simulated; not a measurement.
{"formula": "RbKPaCl6", "space_group": "P-31c", "property": "electric field gradients and quadrupole couplings", "method": {"name": "r²SCAN+rVV10", "program": "dft", "known_error": "In our tests on 74 crystals, none a known magnet or with a U, 83 quadrupole couplings lay typically 10% from the measured ones, but small ones can be far off, and in four salts with nearly degenerate d orbitals Fe's Mössbauer splittings were mostly 1.6 to 3 times too large."}, "notes": ["The gradients are for atoms at rest. Vzz is the tensor's principal value of largest size. A coupling is the size of eQVzz/h, for the isotope's tabulated quadrupole moment Q (Stone, IAEA, INDC(NDS)-0833, 2021).", "Spin–orbit coupling is left out, which can move the gradients at and beside Pa. In our tests it moved some heavy elements' by next to nothing, and Bi's in Bi₂Se₃ by over half.", "The gradients are those of the magnetic state, whose order, uneven filling of the orbitals or slight distortion can give a site a gradient or an asymmetry that the structure's symmetry forbids. Where it makes a site's atoms differ, the largest is given. An NQR line leaves out the hyperfine field of that order, which would split it.", "The remaining notes are on the crystal's structure and ground state.", "Few compounds of Pa have been made, so a missing competing phase is likelier than usual.", "A partly filled 5f shell has several states in r²SCAN, and a calculation can end in one that is up to 0.1 eV per atom above the lowest, with another gap and another ranking of the magnetic orders.", "r²SCAN puts the filled 5f levels of protactinium too high and the empty ones too low, so the real gap may be much wider than r²SCAN's, as it was by 1.5 to 2 eV in our tests of three dioxides.", "With spin–orbit coupling a gap in r²SCAN+rVV10 is usually too narrow, so it needn't be nearer the real one than the gap without.", "r²SCAN+rVV10 can choose the wrong magnetic order, or give one to a crystal that really has none."], "caution": "The crystal's structure or ground state is in some doubt; see the notes after the results.", "structure": {"cell": {"a": 7.716, "c": 12.314}, "sites": [["Rb", "2b", 0, 0, 0], ["K", "2c", "1/3", "2/3", 0.25], ["Pa", "2d", "2/3", "1/3", 0.25], ["Cl", "12i", 0.0447, 0.3882, 0.6282]], "relaxed_in": "r²SCAN+rVV10", "starting_structure": "a calculated one from the Alexandria database"}, "values": {"sites": {"Rb": {"Vzz_1e21_V_per_m2": 2.13, "asymmetry": 0.0, "isotope": "87Rb", "quadrupole_coupling_size_MHz": 6.86, "highest_NQR_line_MHz": 3.43}, "K": {"Vzz_1e21_V_per_m2": 0.83, "asymmetry": 0.0, "isotope": "39K", "quadrupole_coupling_size_MHz": 1.22, "highest_NQR_line_MHz": 0.609}, "Pa": {"Vzz_1e21_V_per_m2": null}, "Cl": {"Vzz_1e21_V_per_m2": 3.18, "asymmetry": 0.41, "Vzz_axis": "towards a neighbouring Pa", "isotope": "35Cl", "quadrupole_coupling_size_MHz": 6.28, "highest_NQR_line_MHz": 3.23}}}, "ground_state": {"method": "r²SCAN+rVV10", "program": "dft", "energy_above_hull_meV_per_atom": 32, "magnetic_order": "ferromagnetic", "kind_of_order_is_decided_in_this_method": false}, "notes_on_the_results": {"notes": ["In 10²¹ V/m², Vzz comes out as +5.26 (asymmetry 0.00) at Pa. That isn't given as a value, since the f shell may be partly filled, and this calculation can't be relied on for which of its orbitals are filled.", "By Löwdin's projections, Cl's p orbital along the axis of Vzz holds 1.77 electrons, and the two across it 1.86 each on average. These counts move charge from anions to cations, so they compare only between sites with like neighbours, and to about 0.03 electron. In our tests an imbalance of under 0.2 electron followed the gradient poorly.", "The remaining notes are on the crystal's structure and ground state.", "The ground state's moments on protactinium are the spins alone, without the orbital moments that spin–orbit coupling brings. The real moments on protactinium, and their order, may be quite different, or they may vanish.", "The magnetic order is undecided, since the lowest states are too close to rank with confidence. The spins lie 7.6 Å or more apart and hardly couple, so they would be paramagnetic at all but the lowest temperatures."]}, "run_times": {"this_property": ["r²SCAN+rVV10 single point with electric field gradients (18 atoms, 75 k-points, spin-polarised): 49 s on 16 vCPUs (Intel Xeon).", "r²SCAN+rVV10 single point (18 atoms, 75 k-points, spin-polarised): 54 s on 16 vCPUs (Intel Xeon).", "Together these used 27 vCPU-minutes."]}}